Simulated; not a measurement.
{"formula": "MgMnGe2O6", "space_group": "P2_1/c", "property": "relaxed structure and formation energy", "method": {"name": "r²SCAN+U (U = 1.7 eV on Mn)", "program": "dft", "known_error": "On oxides and halides with a U in our tests, it missed measured formation enthalpies by 0.03 eV per atom and volumes by 1% on average. Its competing phases and elements may have used any of our builds. Put on one zero, their energies agreed within 0.13 meV per atom in nine of ten, but about one magnetic run in fifty ended in another state."}, "notes": ["The hull is built from a list of measured and predicted phases of these elements, in the same method. Most of those were relaxed by a learned potential and then loosely by DFT, which in a few left the potential's cell as it was.", "The energies of the metals with a U, and of O₂, F₂ and Cl₂, each have a shift that is fitted to measured formation enthalpies.", "A label such as Ge1 counts that element's sites, in the structure's order.", "The formation energy is relative to hcp Mg, Mn's fitted energy, diamond Ge and O₂'s fitted energy.", "The relaxed crystal is itself among the listed phases, one from the Materials Project.", "In our tests on oxides of divalent Mn or Ni, the gap in r²SCAN with a U was mostly too narrow, by up to 1.8 eV.", "r²SCAN+U can choose the wrong magnetic order, or give one to a crystal that really has none."], "values": {"formation_energy_eV_per_atom": -2.202, "energy_above_hull_meV_per_atom": 21, "band_gap_eV": 1.81, "gap_is_direct": false, "least_direct_gap_eV": 1.82, "density_g_per_cm3": 4.49, "volume_Å3_per_atom": 11.85, "magnetic_order": "antiferromagnetic", "kind_of_order_is_decided_in_this_method": true, "net_moment_μB_per_formula_unit": 0.0, "dimensions_of_bonding": 3, "is_polar": false, "nearest_neighbours_Å": {"Ge–O": 1.71, "Mg–O": 1.99, "Mn–O": 2.09}, "neighbours": {"Mg": "6 O at 1.99 to 2.29 Å [MgO₆ octahedron, uneven bonds, angles 74 to 104°]", "Mn": "6 O at 2.09 to 2.25 Å [MnO₆ octahedron, angles 78 to 99°]", "Ge1 and Ge2": "4 O at 1.71 to 1.82 Å [GeO₄ tetrahedron, angles 96 to 118°]", "O1 and O6": "2 Ge at 1.78 to 1.82 Å (120 to 127° apart) and 1 Mg at 2.28 to 2.29 Å", "O2 and O4": "1 Ge at 1.73 to 1.74 Å, 1 Mg at 2.07 to 2.12 Å and 2 Mn at 2.15 to 2.25 Å", "O3 and O5": "1 Ge at 1.71 Å, 1 Mg at 1.99 to 2.04 Å and 1 Mn at 2.09 to 2.13 Å"}, "shortest_distances_of_other_pairs_Å": {"Mg–Ge": 2.88, "Mg–Mn": 3.07, "Ge–Ge": 3.14, "Mn–Mn": 3.24, "Mn–Ge": 3.41}, "lowest_mixture_of_other_formulas": [{"formula": "MgGeO3", "space_group": "C2/c", "share_of_atoms": 0.5, "formation_energy_eV_per_atom": -2.44, "structure_is_from": "the Materials Project"}, {"formula": "MnGeO3", "space_group": "R-3", "share_of_atoms": 0.5, "formation_energy_eV_per_atom": -1.996, "structure_is_from": "the Materials Project"}], "energy_above_that_mixture_meV_per_atom": 16}, "structure": {"cell": {"a": 9.848, "b": 9.178, "c": 5.415, "beta": 104.5}, "sites": [["Mg", "4e", 0.2419, 0.0114, 0.4484], ["Mn", "4e", 0.246, 0.6535, 0.4568], ["Ge", "4e", 0.0588, 0.1629, 0.8296], ["Ge", "4e", 0.4564, 0.1578, 0.2645], ["O", "4e", 0.1107, 0.1783, 0.1749], ["O", "4e", 0.124, 0.6571, 0.7473], ["O", "4e", 0.1417, 0.0205, 0.7255], ["O", "4e", 0.3618, 0.6562, 0.1683], ["O", "4e", 0.371, 0.5063, 0.7086], ["O", "4e", 0.3865, 0.2093, 0.5281]], "relaxed_in": "r²SCAN+U (U = 1.7 eV on Mn)", "before_relaxation": {"source": "a calculated one from the Materials Project", "space_group": "P2_1/c", "cell": {"a": 9.962, "b": 9.268, "c": 5.504, "beta": 104.16}, "sites": [["Mg", "4e", 0.2451, 0.0133, 0.4442], ["Mn", "4e", 0.2436, 0.6529, 0.4538], ["Ge", "4e", 0.0568, 0.1628, 0.8204], ["Ge", "4e", 0.4583, 0.1572, 0.245], ["O", "4e", 0.1073, 0.1778, 0.1643], ["O", "4e", 0.1258, 0.6562, 0.7492], ["O", "4e", 0.1425, 0.022, 0.7188], ["O", "4e", 0.3606, 0.6549, 0.1704], ["O", "4e", 0.3728, 0.5076, 0.702], ["O", "4e", 0.3868, 0.216, 0.5025]]}}, "notes_on_the_results": {"notes": ["DFT reaches this structure both by itself and after a learned potential has taken the relaxation's first steps. No distortion of lower symmetry was looked for, except any that an order of spins or orbitals brings, so the crystal may be unstable against one.", "Through its 6 O, Mg shares edges with 3 Mn and 1 Ge, and corners with 6 Ge. Through its 6 O, Mn shares edges with 3 Mg and 2 Mn, and corners with 6 Ge. Through its 4 O, Ge1 shares corners with 4 Mg, 3 Mn and 2 Ge (Ge–O–Ge 120°). Through its 4 O, Ge2 shares an edge with 1 Mg, and corners with 2 Mg, 3 Mn and 2 Ge (Ge–O–Ge 127°).", "The crystal lies 21 meV per atom above another structure of this formula, one built by analogy with a form of CaMgGe₂O₆, in space group C2/c. That structure has a formation energy of −2.223 eV per atom and 11.4 Å³ per atom, and is listed with 20 atoms in its primitive cell. On its own mesh of k-points, that structure's gap is 2.1 eV in r²SCAN+U (a full calculation may find another magnetic order, and a gap that differs by about 1 eV).", "Occupations of the d shells' natural orbitals, out of 1 for each spin, with U = 1.7 eV on Mn: Mn, majority 1.00 × 3, 0.99 × 2 and minority 0.09 × 2, 0.03 × 2, 0.02.", "The band gap is indirect, from a point near k = (0.3, 0, −0.31) to Γ. The least direct gap lies at Γ. Here k is in the reciprocal axes of the conventional cell."]}, "run_times": {"relaxation_and_ground_state": ["The learned potential PET-OMat, first guess at the structure, which DFT may not use (40 atoms): 15 s on 4 vCPUs (AMD EPYC).", "r²SCAN+U single point, 21 runs (spin-polarised): from 13 s (40 atoms, 24 k-points, light settings) to 1.8 min (40 atoms, 84 k-points) on 16 vCPUs, summing to 11 min.", "r²SCAN+U relaxation, 2 runs (40 atoms, spin-polarised, 5 steps): 30 s (20 k-points) and 34 s (16 k-points) on 16 vCPUs (Intel Xeon).", "r²SCAN+U single point with band energies, 2 runs (40 atoms, 84 k-points, spin-polarised): 2.3 min (bands at 21 k-points) and 3.8 min (bands at 81 k-points) on 16 vCPUs (Intel Xeon).", "Together these used 4.7 vCPU-hours."]}}